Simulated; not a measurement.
{"formula": "YAl3N4", "space_group": "Cm", "property": "a dopant's or impurity's charge states, levels and formation energy", "of": {"defect": "Be on Al's site", "site": ["Al", "2a", 0.4979, 0, 0.4855]}, "series": ["Guests on Al's site in YAl3N4 (Cm)", "Be on Al's site in different crystals"], "results": {"r²SCAN": {"method": {"name": "r²SCAN supercell at one k-point, searched from several starting structures in PBEsol, corrected for its size, and set against HSE06's band edges, with the energies of the states that are stable or nearly so from a larger supercell of 144 atoms", "program": "VASP 6.6.1 for the supercells and the alignment of the band edges, and our DFT code for the host's permittivities, gap in HSE06 and competing phases, with our own scripts for the search, the relaxations and the size correction", "known_error": "As it's run here, 23 levels of single acceptors were 0.20 eV from measured ones on average, or 48% of their mean depth, and mostly too deep. It gave no value for 1 more, which may be the harder ones. The tests of the method as it's run here weren't blind: the calculation, and our rules for which values count, were refined after results on those cases had been seen, though nothing was fitted to them. With earlier builds and no larger supercell, a blind test missed our pass mark on 15 acceptors, whose depths were 0.20 eV from measured ones on average (75% of the mean depth), and mostly too large. Formation energies were checked only for 8 interstitial 3d metals in Si, and were 0.43 eV (16%) from measured ones on average, and mostly too low.", "formation_energies": "They are VASP's, all lowered by 0.01 eV, which is our DFT code's difference from it on single points at a charge of −1, each with its own elements. That is because VASP's PAW files here are lighter."}, "values": {"host_band_gap_in_HSE06_eV": 3.71, "stable_charges": null, "transition_levels": [{"charges": "+3/+2", "above_valence_band_eV": 0.32, "below_conduction_band_eV": 3.39}, {"charges": "+2/+1", "above_valence_band_eV": null, "below_conduction_band_eV": null}, {"charges": "+1/0", "above_valence_band_eV": null, "below_conduction_band_eV": null}, {"charges": "0/-1", "above_valence_band_eV": 1.25, "below_conduction_band_eV": 2.46}], "formation_energy_with_fermi_level_at_valence_band_top_eV": {"+3": -0.31, "+2": 0.01, "+1": null, "0": 1.74, "-1": 2.98}, "growth_for_these_energies": {"favours_the_defect": "most", "chemical_potentials_from_elements_at_0_K_eV": {"Be": -1.33, "Al": -2.23}, "in_equilibrium_with": ["the phases into which the crystal would decompose, in its place", "N₂ gas at 1000 K and 1 bar", "solid Be₃N₂ from the Materials Project", "solid AlN from the Materials Project"]}, "unpaired_electrons": {"+3": null, "+2": 1, "+1": 0, "0": 1, "-1": 0}}, "bader_charges": {"method": "Bader's partition of r²SCAN's density in our DFT code, on VASP's structures and spins, in units of e. They are usually much smaller than formal charges.", "by_the_cell's_charge": {"+3": {"guest": 1.71, "atom_that_it_replaces": 2.49, "nearest_neighbours": [{"element": "N", "count": 3, "mean_charge": -1.84, "in_the_perfect_crystal": -2.3}]}, "+2": {"guest": 1.71, "atom_that_it_replaces": 2.49, "nearest_neighbours": [{"element": "N", "count": 3, "mean_charge": -1.94, "in_the_perfect_crystal": -2.3}]}, "0": {"guest": 1.73, "atom_that_it_replaces": 2.49, "nearest_neighbours": [{"element": "N", "count": 3, "mean_charge": -2.14, "in_the_perfect_crystal": -2.3}]}, "−1": {"guest": 1.73, "atom_that_it_replaces": 2.49, "nearest_neighbours": [{"element": "N", "count": 4, "mean_charge": -2.32, "in_the_perfect_crystal": -2.32}]}}}, "second_code": {"method": "Our DFT code repeated the stable states in r²SCAN as single points on VASP's structures and spins, with its own PAW files and its own energies of the elements. It then searched each for a lower electronic state, with the spin free and the atoms held. The structures, the band edges, any change in a larger supercell and any hydrogen-like estimate are taken from the first calculation, so those aren't checked.", "levels_above_valence_band": {"(+3/+2)": {"VASP_eV": 0.32, "dft_eV": 0.37, "difference_as_percent_of_the_gap": 1.4}, "(0/−1)": {"VASP_eV": 1.25, "dft_eV": 1.24, "difference_as_percent_of_the_gap": -0.2}}, "formation_energy_from_the_elements_in_mid_gap": {"VASP_eV": 2.03, "dft_eV": 2.02, "difference_as_percent": -0.5}, "search_by_charge": {"+3": "It found no state more than 0.05 eV lower.", "+2": "It found no state more than 0.05 eV lower.", "0": "It found no state more than 0.05 eV lower.", "−1": "It found no state more than 0.05 eV lower."}}, "g0w0": {"method": "Our DFT code ran G₀W₀ from r²SCAN, without spin–orbit coupling, on the host's own cell, with a k-mesh of 4×3×4, and on the defect's closed shells, with the supercell's 72 sites and one k-point. A closed shell's quasiparticle gives the level with the atoms held, and our own code corrects that for the cell's size, taking its charge as a point. VASP's energy of the relaxation that follows is added where an electron leaves, and subtracted where one arrives. A level that takes several electrons at once is the mean of its steps. These levels weren't converged in the cell's size or checked against measurements, and a d or f level can depend strongly on the functional from which G₀W₀ starts.", "host's_gap_eV": 4.09, "levels": {"(+3/+2)": {"r²SCAN's_level_as_percent_of_HSE06's_gap": 9, "G₀W₀'s_level_above_its_valence_band_eV": 0.32, "as_percent_of_its_gap": 8, "steps": [{"from_charge": 3, "to_charge": 2, "G₀W₀'s_level_with_the_atoms_held_eV": 1.29, "r²SCAN's_relaxation_energy_in_the_first_supercell_eV": 1.02, "change_in_a_larger_supercell_eV": 0.05}]}}}}, "HSE06": {"method": {"name": "HSE06 supercell at one k-point, with the atoms relaxed from where r²SCAN left them after a search in PBEsol, and from its own state with a further hole, and corrected for its size, with r²SCAN's changes of energy in a larger supercell of 144 atoms", "program": "Our DFT code, after the semilocal runs in VASP 6.6.1, with our own scripts for the search, the relaxations and the size correction", "known_error": "As it's run here, 22 levels of single acceptors were 0.12 eV from measured ones on average, or 29% of their mean depth. It gave no value for 2 more, which may be the harder ones. The tests of the method as it's run here weren't blind: the calculation, and our rules for which values count, were refined after results on those cases had been seen, though nothing was fitted to them."}, "values": {"host_band_gap_eV": 3.73, "stable_charges": null, "transition_levels": [{"charges": "+3/+2", "above_valence_band_eV": 0.42, "below_conduction_band_eV": 3.31}, {"charges": "+2/0", "above_valence_band_eV": null, "below_conduction_band_eV": null}, {"charges": "0/-1", "above_valence_band_eV": 1.31, "below_conduction_band_eV": 2.42}]}}, "DD-RSH-CAM": {"method": {"name": "DD-RSH-CAM supercell at one k-point, with the atoms relaxed from where r²SCAN left them after a search in PBEsol, and from its own state with a further hole, and corrected for its size, with r²SCAN's changes of energy in a larger supercell of 144 atoms", "program": "Our DFT code, after the semilocal runs in VASP 6.6.1, with our own scripts for the search, the relaxations and the size correction", "known_error": "As it's run here, 20 levels of single acceptors were 0.53 eV from measured ones on average, or 122% of their mean depth, and mostly too deep. We count that as a miss. It gave no value for 4 more, which may be the harder ones. The tests of the method as it's run here weren't blind: the calculation, and our rules for which values count, were refined after results on those cases had been seen, though nothing was fitted to them."}, "values": {"host_band_gap_eV": 4.26, "stable_charges": null, "transition_levels": [{"charges": "+3/+2", "above_valence_band_eV": 0.95, "below_conduction_band_eV": 3.31}, {"charges": "+2/0", "above_valence_band_eV": null, "below_conduction_band_eV": null}, {"charges": "0/-1", "above_valence_band_eV": 1.88, "below_conduction_band_eV": 2.38}]}}}, "formation_energy_from_the_elements_in_mid_gap": {"about": "The guest comes from its element at 0 K, and any atom that it replaces returns to its own, so no compound limits their chemical potentials. The Fermi level is in the middle of HSE06's gap, and each method has its own lowest charge there. The elements have r²SCAN's structures and magnetic orders in each method, but for weak moments and moves worth under 0.05 eV, and any change that r²SCAN found in a larger supercell is added in each, unless the notes on HSE06 say otherwise. Unless it's noted otherwise, the r²SCAN and rev-vdW-DF2 values are VASP's, shifted by our DFT code's difference from it on single points in r²SCAN. The HSE06 value comes from the same code and supercells as its levels, with no dispersion forces. The rev-vdW-DF2 value comes from single points in VASP on r²SCAN's structures and spins, at each charge within 0.5 eV of the lowest in r²SCAN. HSE06's and rev-vdW-DF2's formation energies haven't been checked against measurements.", "r²SCAN": {"program": "VASP, shifted towards our DFT code", "charge": -1, "energy_eV": 2.02}, "HSE06": {"no_value": "It isn't settled in this method."}, "rev-vdW-DF2": {"program": "VASP, shifted towards our DFT code", "charge": -1, "energy_eV": 2.14}, "agreement": {"on_the_sign": "they agree", "spread_eV": 0.12, "spread_as_percent_of_the_mean_size": 6}}, "explaining_quantities": {"about": "These are for the first supercell, and the charges that came out stable, except those whose energy is only an estimate. Each functional relaxes from the last one's structure, and stops once it's predicted to gain under 8 meV more (16 in r²SCAN, after its first step), so distances may be a few hundredths of an Å off its own minimum, or still the last one's. One k-point can split bonds that should be equal, by as much as 6% for a soft centre in a narrow gap, and so a splitting of that size doesn't show a real distortion. A guest's move off its site may be false too. Orbitals are Kohn–Sham ones at the supercell's one k-point, which misses the band edges, and count from that functional's own valence-band top with no correction for the cell's charge, so they aren't transition levels. The nearest atoms needn't all be bonded.", "host_band_edges_on_r²SCAN's_structure_with_the_mean_potentials_aligned": {"r²SCAN": {"valence_band_top_eV": 0.0, "conduction_band_bottom_eV": 2.99}, "HSE06": {"valence_band_top_eV": -0.67, "conduction_band_bottom_eV": 3.04}}, "host_static_permittivity_in_r²SCAN_principal_values": [9.7, 9.8, 11.6], "r²SCAN": {"moments_and_shares": "within VASP's atomic spheres", "nearest_atoms_of_the_replaced_atom_Å": {"N": [1.85, 1.91, 1.91, 2.02]}, "by_charge": {"+3": {"is_settled": false, "nearest_atoms_Å": {"N": [1.63, 1.65, 1.66, 2.6]}, "guest_off_its_site_Å": 0.43, "largest_move_of_a_host_atom_Å": 2.04, "the_cell's_moment_μB": 0, "highest_filled_orbital": {"eV": 0.01, "percent_on_the_guest": 6}, "lowest_empty_orbital": {"eV": 0.98, "percent_on_the_guest": 0}}, "+2": {"is_settled": false, "nearest_atoms_Å": {"N": [1.66, 1.66, 1.69, 2.56]}, "guest_off_its_site_Å": 0.35, "largest_move_of_a_host_atom_Å": 2.02, "the_cell's_moment_μB": 1, "moment_on_the_guest_μB": -0.01, "highest_filled_orbital": {"eV": -0.01, "percent_on_the_guest": 5}, "lowest_empty_orbital": {"eV": 1.39, "percent_on_the_guest": 0}}, "0": {"is_settled": false, "nearest_atoms_Å": {"N": [1.62, 1.69, 1.76, 2.34]}, "guest_off_its_site_Å": 0.77, "largest_move_of_a_host_atom_Å": 0.5, "the_cell's_moment_μB": 1, "moment_on_the_guest_μB": -0.01, "highest_filled_orbital": {"eV": 0.19, "percent_on_the_guest": 0}, "lowest_empty_orbital": {"eV": 0.27, "percent_on_the_guest": 0}}, "-1": {"is_settled": false, "nearest_atoms_Å": {"N": [1.65, 1.77, 1.83, 1.99]}, "guest_off_its_site_Å": 1.09, "largest_move_of_a_host_atom_Å": 1.04, "the_cell's_moment_μB": 0, "highest_filled_orbital": {"eV": 0.12, "percent_on_the_guest": 0}, "lowest_empty_orbital": {"eV": 3.71, "percent_on_the_guest": 1}}}}, "HSE06": {"moments_and_shares": "Hirshfeld's and Voronoi's, in our DFT code", "nearest_atoms_of_the_replaced_atom_Å": {"N": [1.85, 1.92, 1.91, 2.03]}, "by_charge": {"+3": {"is_settled": false, "nearest_atoms_Å": {"N": [1.63, 1.64, 1.67, 2.6]}, "guest_off_its_site_Å": 0.44, "largest_move_of_a_host_atom_Å": 2.02, "the_cell's_moment_μB": 0, "highest_filled_orbital": {"eV": 0.11, "percent_on_the_guest": 4}, "lowest_empty_orbital": {"eV": 2.26, "percent_on_the_guest": 2}}, "+2": {"is_settled": false, "nearest_atoms_Å": {"N": [1.65, 1.65, 1.69, 2.56]}, "guest_off_its_site_Å": 0.36, "largest_move_of_a_host_atom_Å": 2.02, "the_cell's_moment_μB": 1, "moment_on_the_guest_μB": 0.01, "highest_filled_orbital": {"eV": 0.03, "percent_on_the_guest": 4}, "lowest_empty_orbital": {"eV": 2.38, "percent_on_the_guest": 1}}, "0": {"is_settled": false, "nearest_atoms_Å": {"N": [1.65, 1.77, 1.82, 1.99]}, "guest_off_its_site_Å": 1.04, "largest_move_of_a_host_atom_Å": 1.01, "the_cell's_moment_μB": 1, "moment_on_the_guest_μB": 0.0, "highest_filled_orbital": {"eV": 0.04, "percent_on_the_guest": 0}, "lowest_empty_orbital": {"eV": 1.54, "percent_on_the_guest": 1}}, "-1": {"is_settled": false, "nearest_atoms_Å": {"N": [1.65, 1.77, 1.83, 1.99]}, "guest_off_its_site_Å": 1.09, "largest_move_of_a_host_atom_Å": 1.05, "the_cell's_moment_μB": 0, "highest_filled_orbital": {"eV": 0.14, "percent_on_the_guest": 0}, "lowest_empty_orbital": {"eV": 4.49, "percent_on_the_guest": 1}}}}, "DD-RSH-CAM": {"moments_and_shares": "Hirshfeld's and Voronoi's, in our DFT code", "nearest_atoms_of_the_replaced_atom_Å": {"N": [1.85, 1.91, 1.91, 2.03]}, "by_charge": {"+3": {"is_settled": false, "nearest_atoms_Å": {"N": [1.63, 1.64, 1.67, 2.59]}, "guest_off_its_site_Å": 0.44, "largest_move_of_a_host_atom_Å": 2.01, "the_cell's_moment_μB": 0, "highest_filled_orbital": {"eV": 0.22, "percent_on_the_guest": 4}, "lowest_empty_orbital": {"eV": 3.25, "percent_on_the_guest": 3}}, "+2": {"is_settled": false, "nearest_atoms_Å": {"N": [1.65, 1.65, 1.68, 2.57]}, "guest_off_its_site_Å": 0.36, "largest_move_of_a_host_atom_Å": 2.03, "the_cell's_moment_μB": 1, "moment_on_the_guest_μB": 0.01, "highest_filled_orbital": {"eV": 0.1, "percent_on_the_guest": 4}, "lowest_empty_orbital": {"eV": 3.45, "percent_on_the_guest": 5}}, "0": {"is_settled": false, "nearest_atoms_Å": {"N": [1.65, 1.78, 1.82, 1.99]}, "guest_off_its_site_Å": 1.04, "largest_move_of_a_host_atom_Å": 1.02, "the_cell's_moment_μB": 1, "moment_on_the_guest_μB": 0.0, "highest_filled_orbital": {"eV": 0.05, "percent_on_the_guest": 0}, "lowest_empty_orbital": {"eV": 2.61, "percent_on_the_guest": 1}}, "-1": {"is_settled": false, "nearest_atoms_Å": {"N": [1.65, 1.78, 1.84, 1.99]}, "guest_off_its_site_Å": 1.09, "largest_move_of_a_host_atom_Å": 1.06, "the_cell's_moment_μB": 0, "highest_filled_orbital": {"eV": 0.16, "percent_on_the_guest": 1}, "lowest_empty_orbital": {"eV": 5.1, "percent_on_the_guest": 1}}}}}, "structure": {"host": {"relaxed_in": "r²SCAN", "relaxed_by": "our DFT code", "cell": {"a": 11.845, "b": 3.271, "c": 5.736, "beta": 118.34}, "sites": [["Y", "2a", 0, 0, 0], ["Al", "2a", 0.2359, 0, 0.8852], ["Al", "2a", 0.4979, 0, 0.4855], ["Al", "2a", 0.7508, 0, 0.414], ["N", "2a", 0.053, 0, 0.6809], ["N", "2a", 0.3036, 0, 0.2896], ["N", "2a", 0.5731, 0, 0.2669], ["N", "2a", 0.7878, 0, 0.784]], "starting_structure": "an ordered model of a disordered alloy, made by putting other elements into a structure from the Materials Project or the Crystallography Open Database and relaxing it with the learned potential PET-OMat"}, "defect_in_r²SCAN": {"supercell_vectors_Å": [[0.0, -9.812, 0.0], [9.133, 0.0, 5.029], [-8.634, -4.906, 5.067]], "the_16_nearest_atoms_from_the_guest_by_charge_Å": {"+3, not settled": [["N", 0.19, -1.53, 0.54], ["N", 0.19, 1.57, 0.48], ["N", -0.63, -0.01, -1.54], ["N", -1.87, -0.26, -1.79], ["Al", 1.76, -1.58, 1.6], ["Al", 1.76, 1.65, 1.57], ["N", 2.74, 0.04, 1.06], ["Y", -1.36, -1.61, 2.14], ["Y", -1.34, 1.67, 2.12], ["Al", -0.05, -3.22, -0.4], ["Y", 1.14, 1.52, -2.64], ["Y", 1.17, -1.43, -2.69], ["Al", -0.05, 3.31, -0.39], ["Al", -2.91, -1.78, -0.67], ["N", -1.31, 0.04, 3.49], ["Al", -3.04, 2.15, -0.56]], "+2, not settled": [["N", 0.17, -1.54, 0.57], ["N", 0.17, 1.55, 0.57], ["N", -0.6, 0.0, -1.58], ["N", -2.04, 0.0, -1.55], ["Al", 1.75, 1.62, 1.65], ["Al", 1.75, -1.61, 1.65], ["N", 2.72, 0.0, 1.11], ["Y", -1.35, 1.63, 2.2], ["Y", -1.36, -1.63, 2.2], ["Y", 1.14, 1.49, -2.58], ["Y", 1.14, -1.49, -2.59], ["Al", -0.05, -3.26, -0.33], ["Al", -0.05, 3.26, -0.33], ["Al", -2.88, -1.78, -0.64], ["Al", -2.88, 1.78, -0.64], ["N", -1.31, 0.0, 3.56]], "0, not settled": [["N", 0.94, 0.09, -1.32], ["N", -0.42, -1.52, 0.62], ["N", -0.34, 1.65, 0.52], ["N", 2.02, 0.06, 1.18], ["Al", 1.15, -1.59, 1.72], ["Al", 1.19, 1.72, 1.69], ["Al", 2.69, 0.08, -0.68], ["Y", 0.6, -1.48, -2.74], ["Al", -0.65, -3.16, -0.36], ["Y", 0.62, 1.67, -2.72], ["Y", -1.92, 1.68, 2.08], ["N", -2.85, 0.08, -1.65], ["Y", -2.0, -1.55, 2.14], ["Al", -0.66, 3.36, -0.4], ["N", 0.81, -3.18, -1.5], ["N", 0.82, 3.38, -1.49]], "-1, not settled": [["N", 0.7, 0.0, -1.49], ["N", -0.51, 1.57, 0.62], ["N", -0.66, -1.62, 0.54], ["N", 1.7, -0.05, 1.04], ["Al", 0.87, -1.69, 1.64], ["Al", 2.42, -0.01, -0.87], ["Al", 0.96, 1.58, 1.78], ["Y", 0.22, 1.61, -2.76], ["Y", 0.31, -1.58, -2.82], ["Al", -0.05, 3.25, 0.01], ["Y", -2.27, 1.62, 1.89], ["Al", -0.87, -3.24, -0.43], ["Y", -2.28, -1.61, 2.0], ["N", -3.19, 0.01, -1.77], ["N", 0.57, -3.29, -1.59], ["N", 0.76, 3.28, -1.59]]}}}, "notes": {"on all the methods": ["Charges from +3 to −1 were calculated, in a supercell of 72 atoms whose images lie 9.8 Å apart. There, at one mean-value k-point, away from Γ, VASP relaxed 158 defect structures with PBEsol, and then, with r²SCAN, the best at each charge that the defect held. A relaxation stops, often at its first step in the second functional, once it is predicted to gain under 4 meV more in the first or 8 meV in the second (16 after its first step), and that gain is counted. One that runs out of steps may have up to 50 meV left. The size correction (after Kumagai and Oba) uses a static permittivity of 9.7 to 11.6 by axis. Of the structures in PBEsol, 60 began from random distortions on the reported site, at charges of +3, +2, +1, 0 and −1, and 34 of these came to no usable end. Where PBEsol left other forms near the best there, the lowest few were relaxed in r²SCAN too. Last, six in PBEsol began from the best structure of a nearby charge. That stage, with its finds carried to nearby charges, lowered the first supercell's own state by 0.20 eV at −1. Since the first supercell's size can decide between close structures, two more of them, at a charge of −1, were relaxed in r²SCAN in a larger one too. No clearly lower state came of that. Each of three sites of Al had its own search through the charges. The numbers here are for the site Al2, on which the defect costs least in r²SCAN, to within 0.05 eV, at a charge of 0.", "The levels on the other sites are only for information, and are from r²SCAN's energies in the first supercell, counted from HSE06's valence-band top. On Al1 it costs 0.15 eV more in mid-gap, and has (+3/0) at 0.63 eV; (0/−1) at 0.92 eV. On Al3 it costs 0.73 eV more in mid-gap, and has (+3/+1) at 0.73 eV; (+1/−1) at 1.29 eV.", "This Be has no valence electron left to give once the defect's charge is −1, so at +3 the further holes are on the host's atoms.", "Only the nearest neighbours are listed, so longer bonds may be left out.", "An element's sites are numbered in the order in which the structure lists them.", "Every value leaves out spin–orbit coupling, which in r²SCAN hardly changes the host's gap.", "The host was relaxed with its symmetry kept. On a coarser k-mesh that both codes took, VASP's gap with the supercell's PAW files differs from our DFT code's in HSE06 by −0.021 eV (−0.6%), and in DD-RSH-CAM by −0.032 eV (−0.8%).", "DD-RSH-CAM's share of exact exchange comes from the electronic permittivity in r²SCAN, and wasn't made self-consistent. Fitted to the screening in the random-phase approximation on r²SCAN's bands, its inverse range is 1.39 Å⁻¹.", "The search can still miss a lower structure. In 91 settled defects of a random sample, twelve further random starting structures at each charge that they held lowered the least energy at some Fermi level by over 0.1 eV in 11, in r²SCAN's first supercell. The median of those falls was 0.4 eV (17% of the gap), and the largest 1.9 eV. Counting unstable charges too, 27 of 424 states fell by over 0.1 eV. This record's values include no such further random structures.", "At a charge of −1, the stage with random starts replaced the search's earlier state, for a gain of under 0.5 eV. That earlier state may not have gone on to any larger supercell or hybrid, where it could be the lower. ", "To scale any error here, 0.1 eV is 2.7% of this crystal's gap in HSE06. The tests and other runs of ours that the methods' notes cite mostly used earlier builds of the programs."], "on r²SCAN": ["Aligned by the mean electrostatic potential, HSE06's valence-band top lies 0.67 eV below r²SCAN's, and its conduction-band bottom 0.05 eV above r²SCAN's, whose gap is 2.99 eV with the supercell's settings. Unless it is said below, a deep level stays put while those edges move, so its depth changes by that edge's shift.", "With r²SCAN, VASP also relaxed the states that are stable or nearly so in a larger supercell, of 144 atoms whose images lie 12.4 Å apart, and corrected them likewise. That changed their energies by −0.12 eV at +3, −0.07 eV at +2, +0.03 eV at +1, −0.14 eV at 0, +0.15 eV at 0 with the hole trapped and +0.35 eV at −1. The results include those changes, while the structures are the first cell's. Any other charge takes the change of the nearest one that was repeated without a trapped carrier. Counting from the valence-band top, the first cell alone gave (+3/+2) at 0.27 eV; (+2/0) at 0.81 eV; (0/−1) at 0.93 eV. Not all of that is settled. A still larger cell might move (0/−1) and the formation energy by up to as much again, either way.", "At a charge of −1, it has 4 N at 1.65 to 1.99 Å, where Al had 4 N at 1.85 to 2.03 Å (of which 1 N is now 3.65 Å away), and lies 1.1 Å off the site, and one Al atom has moved 1.0 Å off its site. At a charge of 0, with one unpaired electron and 53% of the atoms' spin on two N, it has 3 N at 1.62 to 1.76 Å, where Al had 4 N at 1.85 to 2.03 Å (of which 1 N is now 3.30 Å away), and lies 0.8 Å off the site. At a charge of +2, with one unpaired electron and 58% of the atoms' spin on one N, it has 3 N at 1.66 to 1.69 Å, where Al had 4 N at 1.85 to 2.03 Å (of which 1 N is now 2.56 Å away), and lies 0.4 Å off the site, and one N atom has moved 2.0 Å off its site, and two N have formed a bond of 1.43 Å. At a charge of +3, it has 3 N at 1.63 to 1.66 Å, where Al had 4 N at 1.85 to 2.03 Å (of which 1 N is now 2.60 Å away), and lies 0.4 Å off the site, and one N atom has moved 2.0 Å off its site, and two N have formed a bond of 1.29 Å.", "These energies put the crystal 276 meV per atom above its competing phases of other formulas, so it is taken as level with them, which narrows the chemical potentials' range or fixes them.", "That relaxation includes its change of −0.11 eV from the first supercell to the larger one in r²SCAN, since that cell changed the two charges' energies unequally. Of the first supercell's 0.69 eV, 0.21 eV is the correction for the cell's size, mostly for the ions' polarisation beyond it. The motion and its forces are only those within the cell. By the forces that set off that motion, the phonons' mean energy is 56 meV. That makes the band 0.43 eV wide at half its height in the cold, and 0.48 eV at 300 K. The two states' parabolas cross 1.5 eV up, which is the classical barrier to capture without light. Any error in HSE06's gap passes into these energies. Stiff modes rule the phonons' mean energy, and far softer ones the atoms' motion, so that Huang–Rhys factor can't be trusted. In our tests of an earlier version of this method in GaN, emission peaks were 0.15 to 0.9 eV too low, or 4 to 26% of its gap.", "The spin isn't settled, since in the first supercell, with two unpaired electrons the charge of +3 lies only about 0.02 eV higher than with none.", "The closed shell at a charge of +1 came out unstable beside a stable open one, from whose structure it may not have been started. So a lower form or spin of it may have been missed, and its energy and levels aren't settled.", "These numbers aren't settled, and are only for information. The charges that came out stable are +3, +2, 0 and −1. Counted from the valence-band top, the runs put the level (+2/0) at 0.86 eV.", "N₂ is taken as no richer than at 1000 K and 1 bar, and all else is at 0 K. With the Fermi level less than 0.10 eV above the valence-band top, or less than 0.73 eV below the conduction-band bottom, its energy is below zero, so it would form until it had pushed the Fermi level back. No growth is in equilibrium with so unstable a crystal. ", "The level (+3/+2) lies inside r²SCAN's own valence band, and would leave the gap if it moved with that edge to HSE06's. By this method, the last hole at a charge of +3 is bound hardly more deeply, if at all, than one that traps itself in the perfect crystal, which gains perhaps 0.18 eV with its self-interaction avoided. So it may belong or pass to the host, and that charge may not be stable. Its structure at a charge of +1 isn't described here, and may differ by bonds that are broken or made. HSE06 often makes so wide a gap too narrow, by a few tenths of an eV or, in the widest, by over 2 eV, so levels may lie further from one edge or both than is given, and one just inside the true gap may be missed. The edges' error also passes into the formation energies of charged states, and of those with a shallow or localised carrier.", "The chemical potentials rest on energies at 0 K in r²SCAN, by our DFT code, of the elements, the host and any competing phases, each relaxed within its symmetry and searched for lower magnetic states in small cells. Those phases were picked from lists of known and predicted crystals by earlier calculations and learned potentials' estimates, so one may have been missed. Unmeasured cells that seem to be only the host with a little of the guest weren't counted."], "on HSE06": ["Our DFT code then relaxed the perfect cell and eight of the defect's structures in HSE06, on the same lattice. The perfect cell's atoms moved by up to 0.01 Å, which gained 0.02 eV, and the defect's structures were given the same moves beforehand. The valence-band top and the gap of 3.73 eV are HSE06's by our DFT code for the crystal's own cell, whose atoms were relaxed likewise, but on a k-mesh and with its symmetry kept. That widened the gap by 0.02 eV.", "The study in r²SCAN has these doubts. The closed shell at a charge of +1 came out unstable beside a stable open one, from whose structure it may not have been started. So a lower form or spin of it may have been missed, and its energy and levels aren't settled. But for a further hole, the hybrid started only from its structures, so a level beside a charge of +1 isn't settled here either.", "At each structure's end our DFT code searched for a lower electronic state, with the net spin free. The atoms were held in that search, so it can miss a state that is lower only once they have moved. For the states that count it found none more than 0.03 eV lower.", "At a charge of +1 the defect was also relaxed from this hybrid's state at a charge of 0, with a further hole put on another N nearby, which gave no clearly lower state with that hole trapped.", "With r²SCAN, VASP also relaxed the states that are stable or nearly so in a larger supercell, of 144 atoms whose images lie 12.4 Å apart, and corrected them likewise. That changed their energies by −0.12 eV at +3, −0.07 eV at +2, +0.03 eV at +1, −0.14 eV at 0 and +0.35 eV at −1. HSE06 wasn't run in that cell, and its energies at those charges are given the same changes. A still larger cell might move a level by up to as much again, either way. Any other charge takes the change of the nearest one that was repeated without a trapped carrier. Where its own hole is spread and not trapped, that state takes the change of the one without it.", "As the Fermi level rises through the gap, the defect's charge seems to go from +3 to +2, then 0, then −1. (+3/+2) lies 0.42 eV above the valence-band top and 3.31 eV below the conduction-band bottom. (+2/0) isn't settled, and came out 0.73 eV above the valence-band top and 3.00 eV below the conduction-band bottom. It takes more than one electron at once (negative U), and there the charge +1 lies 0.32 eV higher. (0/−1) lies 1.31 eV above the valence-band top and 2.42 eV below the conduction-band bottom.", "Counting from the valence-band top, the study from r²SCAN's energies, in HSE06's gap of 3.71 eV on r²SCAN's structure, has (+3/+2) at 0.32 eV; (+2/0) at 0.86 eV; (0/−1) at 1.25 eV. Not all of that study's levels are settled.", "At a charge of −1, it has 4 N at 1.65 to 1.99 Å, where Al had 4 N at 1.85 to 2.03 Å (of which 1 N is now 3.67 Å away), and lies 1.1 Å off the site, and one Al atom has moved 1.0 Å off its site. At a charge of 0, with one unpaired electron and 68% of the atoms' spin on one N, it has 4 N at 1.65 to 1.99 Å, where Al had 4 N at 1.85 to 2.03 Å (of which 1 N is now 3.57 Å away), and lies 1.0 Å off the site, and one Al atom has moved 1.0 Å off its site. At a charge of +2, with one unpaired electron and 53% of the atoms' spin on one N, it has 3 N at 1.65 to 1.69 Å, where Al had 4 N at 1.85 to 2.03 Å (of which 1 N is now 2.56 Å away), and lies 0.4 Å off the site, and one N atom has moved 2.0 Å off its site, and two N have formed a bond of 1.42 Å. At a charge of +3, it has 3 N at 1.63 to 1.67 Å, where Al had 4 N at 1.85 to 2.03 Å (of which 1 N is now 2.60 Å away), and lies 0.4 Å off the site, and one N atom has moved 2.0 Å off its site, and two N have formed a bond of 1.26 Å.", "The defect's own relaxation in HSE06 gained 0.06 eV at +3, 0.03 eV at +2, 0.02 eV at +1, 0.02 eV at 0 and 0.02 eV at −1.", "At a charge of 0 the defect can capture an electron from the conduction-band bottom, which frees 2.42 eV. Its luminescence isn't settled, since the larger supercell changed its two charges' energies unequally, and gave no relaxation energy that applies to it. The atoms then move, by 1.8 amu^½ Å in mass-weighted distance. Any error in HSE06's gap passes into these energies.", "In the study in r²SCAN, the last hole at a charge of +3 is bound hardly more deeply, if at all, than one that traps itself in the perfect crystal, which gains perhaps 0.18 eV with its self-interaction avoided. So it may belong or pass to the host, and that charge may not be stable. HSE06 often makes so wide a gap too narrow, by a few tenths of an eV or, in the widest, by over 2 eV, so levels may lie further from one edge or both than is given, and one just inside the true gap may be missed.", "The search can miss holes that are trapped on separate anions, and the hybrid was given a further start for them only where its notes say so, on one choice of atoms. So a state with several holes may lie lower than any here, by some tenths of an eV or more, which would move or add levels on the valence band's side."], "on DD-RSH-CAM": ["Our DFT code then relaxed the perfect cell and eight of the defect's structures in DD-RSH-CAM, on the same lattice. The perfect cell's atoms moved by up to 0.01 Å, which gained 0.03 eV, and the defect's structures were given the same moves beforehand. The valence-band top and the gap of 4.26 eV are DD-RSH-CAM's by our DFT code for the crystal's own cell, whose atoms were relaxed likewise, but on a k-mesh and with its symmetry kept. That widened the gap by 0.04 eV. DD-RSH-CAM's share of exact exchange falls from 100% at short range to 20% at long range, which is the inverse of the crystal's electronic permittivity, and is half way between at 0.3 Å.", "The study in r²SCAN has these doubts. The closed shell at a charge of +1 came out unstable beside a stable open one, from whose structure it may not have been started. So a lower form or spin of it may have been missed, and its energy and levels aren't settled. But for a further hole, the hybrid started only from its structures, so a level beside a charge of +1 isn't settled here either.", "At each structure's end our DFT code searched for a lower electronic state, with the net spin free. The atoms were held in that search, so it can miss a state that is lower only once they have moved. For the states that count it found none more than 0.03 eV lower.", "At a charge of +1 the defect was also relaxed from this hybrid's state at a charge of 0, with a further hole put on another N nearby, which gave the state that counts, whose gain on relaxing is from there. It takes the larger supercell's change at 0, whatever is said of its own charge.", "With r²SCAN, VASP also relaxed the states that are stable or nearly so in a larger supercell, of 144 atoms whose images lie 12.4 Å apart, and corrected them likewise. That changed their energies by −0.12 eV at +3, −0.07 eV at +2, +0.03 eV at +1, −0.14 eV at 0 and +0.35 eV at −1. DD-RSH-CAM wasn't run in that cell, and its energies at those charges are given the same changes. A still larger cell might move a level by up to as much again, either way. Any other charge takes the change of the nearest one that was repeated without a trapped carrier. Where its own hole is spread and not trapped, that state takes the change of the one without it.", "As the Fermi level rises through the gap, the defect's charge seems to go from +3 to +2, then 0, then −1. (+3/+2) lies 0.95 eV above the valence-band top and 3.31 eV below the conduction-band bottom. (+2/0) isn't settled, and came out 1.06 eV above the valence-band top and 3.20 eV below the conduction-band bottom.", "Counting from the valence-band top, the study from r²SCAN's energies, in HSE06's gap of 3.7 eV, has (+3/+2) at 0.32 eV; (+2/0) at 0.86 eV; (0/−1) at 1.25 eV. Not all of that study's levels are settled.", "At a charge of −1, it has 4 N at 1.65 to 1.99 Å, where Al had 4 N at 1.85 to 2.03 Å (of which 1 N is now 3.70 Å away), and lies 1.1 Å off the site, and one Al atom has moved 1.1 Å off its site. At a charge of 0, with one unpaired electron and 73% of the atoms' spin on one N, it has 4 N at 1.65 to 1.99 Å, where Al had 4 N at 1.85 to 2.03 Å (of which 1 N is now 3.57 Å away), and lies 1.0 Å off the site, and one Al atom has moved 1.0 Å off its site. At a charge of +2, with one unpaired electron and 56% of the atoms' spin on one N, it has 3 N at 1.65 to 1.68 Å, where Al had 4 N at 1.85 to 2.03 Å (of which 1 N is now 2.57 Å away), and lies 0.4 Å off the site, and one N atom has moved 2.0 Å off its site, and two N have formed a bond of 1.40 Å. At a charge of +3, it has 3 N at 1.63 to 1.67 Å, where Al had 4 N at 1.85 to 2.03 Å (of which 1 N is now 2.59 Å away), and lies 0.4 Å off the site, and one N atom has moved 2.0 Å off its site, and two N have formed a bond of 1.24 Å.", "The defect's own relaxation in DD-RSH-CAM gained 0.12 eV at +3, 0.05 eV at +2, 0.91 eV at +1, 0.04 eV at 0 and 0.04 eV at −1.", "At a charge of 0 the defect can capture an electron from the conduction-band bottom, which frees 2.38 eV. Its luminescence isn't settled, since the larger supercell changed its two charges' energies unequally, and gave no relaxation energy that applies to it. The atoms then move, by 1.9 amu^½ Å in mass-weighted distance. Any error in DD-RSH-CAM's gap passes into these energies.", "In the study in r²SCAN, the last hole at a charge of +3 is bound hardly more deeply, if at all, than one that traps itself in the perfect crystal, which gains perhaps 0.18 eV with its self-interaction avoided. So it may belong or pass to the host, and that charge may not be stable.", "The search can miss holes that are trapped on separate anions, and the hybrid was given a further start for them only where its notes say so, on one choice of atoms. So a state with several holes may lie lower than any here, by some tenths of an eV or more, which would move or add levels on the valence band's side."]}, "run_times": ["HSE06 single point, with a search for lower states, in our DFT code, 2 runs (72 atoms): 109 to 175 s each on 8 vCPUs (AMD EPYC).", "HSE06 relaxation, with a search for lower states, in our DFT code, 9 runs (72 atoms): 117 to 1,426 s each on 8 vCPUs (AMD EPYC, Intel Xeon).", "HSE06 band edges of the host in our DFT code (8 atoms): 15 s on 16 vCPUs (AMD EPYC).", "HSE06 relaxation of the host's own cell in our DFT code (8 atoms): 34 s on 8 vCPUs (AMD EPYC).", "HSE06 band edges of the host in our DFT code (8 atoms): 35 s on 8 vCPUs (Intel Xeon).", "DD-RSH-CAM single point, with a search for lower states, in our DFT code, 2 runs (72 atoms): 127 to 261 s each on 8 vCPUs (AMD EPYC).", "DD-RSH-CAM relaxation, with a search for lower states, in our DFT code, 9 runs (72 atoms): 179 to 3,930 s each on 8 vCPUs (AMD EPYC, Intel Xeon).", "DD-RSH-CAM band edges of the host in our DFT code (8 atoms): 25 s on 16 vCPUs (AMD EPYC).", "DD-RSH-CAM relaxation of the host's own cell in our DFT code (8 atoms): 42 s on 8 vCPUs (AMD EPYC).", "DD-RSH-CAM band edges of the host in our DFT code (8 atoms): 39 s on 8 vCPUs (AMD EPYC).", "HSE06 single point of a reference in our DFT code, 2 runs (1 to 2 atoms): 10 to 12 s each on 8 vCPUs (AMD EPYC).", "r²SCAN single point, with a search for lower states, in our DFT code, 5 runs (72 atoms): 29 to 223 s each on 8 vCPUs (AMD EPYC, Intel Xeon).", "r²SCAN single point of a reference in our DFT code, 2 runs (1 to 2 atoms): 2 to 3 s each on 8 vCPUs (AMD EPYC).", "G₀W₀ of the host in our DFT code (8 atoms): 34 s on 16 vCPUs (Intel Xeon).", "G₀W₀ of a doped supercell in our DFT code, 2 runs (72 atoms): 47 to 130 s each on 16 vCPUs (AMD EPYC, Intel Xeon)."]}